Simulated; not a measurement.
{"formula": "CdCN2", "space_group": "R-3m", "property": "electronic permittivity and Born charges", "method": {"name": "HSE06 perturbation theory, with the ions held, on the structure from r²SCAN", "program": "dft", "known_error": "In our tests of HSE06 on 19 crystals without moments, the electronic permittivity was typically 2% from the measured one, and at worst 35% too low."}, "notes": ["The indices and the reflectance, at normal incidence, hold well below the gap and above the vibrations, and the polarisability is by Clausius and Mossotti's relation. A single permittivity is a mean over directions, and the single index and the reflectance follow from the mean electronic permittivity. The principal indices are listed lowest first, and the birefringence is their spread.", "Tensors have x along a and y in the plane of a and b, and a Born tensor is that of the atom at its site's listed position, with a row for each direction of the field.", "The structure's stability wasn't tested in HSE06.", "The remaining notes are on the crystal's structure and ground state.", "The gap in r²SCAN is typically 20 to 30% too narrow, by our tests."], "values": {"electronic_permittivity": 3.99, "refractive_index": 2.0, "principal_refractive_indices": [1.765, 1.765, 2.396], "birefringence": 0.631, "reflectance_below_the_gap": 0.111, "electronic_polarisability_Å3_per_formula_unit": 6.3, "electronic_permittivity_tensor": [[3.11, 0, 0], [0, 3.11, 0], [0, 0, 5.74]], "born_charges_e": [{"site": "Cd", "mean": 2.75, "tensor": [[2.5, 0, 0], [0, 2.5, 0], [0, 0, 3.26]]}, {"site": "C", "mean": 1.8, "tensor": [[-0.18, 0, 0], [0, -0.18, 0], [0, 0, 5.76]]}, {"site": "N", "mean": -2.27, "tensor": [[-1.16, 0, 0], [0, -1.16, 0], [0, 0, -4.51]]}]}, "structure": {"cell": {"a": 3.547, "c": 14.548}, "sites": [["Cd", "3a", 0, 0, 0], ["C", "3b", 0, 0, 0.5], ["N", "6c", 0, 0, 0.4156]], "relaxed_in": "r²SCAN", "starting_structure": "a measured one from the Crystallography Open Database"}, "ground_state": {"method": "r²SCAN", "program": "dft", "energy_above_hull_meV_per_atom": 0, "magnetic_order": "none"}, "run_times": {"this_property": ["HSE06 single point (4 atoms, 108 k-points): 5 s on 16 vCPUs (AMD EPYC).", "HSE06 DFPT permittivity and Born charges with their ground state (4 atoms, 108 k-points, 144-point k-mesh for the field's response in a reduced basis, 48-point k-mesh for the exact exchange in that response): 3.2 min on 16 vCPUs (AMD EPYC).", "Together these used 53 vCPU-minutes."]}}